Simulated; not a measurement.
{"formula": "SrHBr", "space_group": "P4/nmm", "property": "electronic permittivity and Born charges", "method": {"name": "HSE06 perturbation theory, with the ions held, on the structure from r²SCAN", "program": "dft", "known_error": "In our tests of HSE06 on 19 crystals without moments, the electronic permittivity was typically 2% from the measured one, and at worst 35% too low."}, "notes": ["The indices and the reflectance, at normal incidence, hold well below the gap and above the vibrations, and the polarisability is by Clausius and Mossotti's relation. A single permittivity is a mean over directions, and the single index and the reflectance follow from the mean electronic permittivity. The principal indices are listed lowest first, and the birefringence is their spread.", "Tensors have x along a and y in the plane of a and b, and a Born tensor is that of the atom at its site's listed position, with a row for each direction of the field.", "The structure's stability wasn't tested in HSE06.", "The remaining notes are on the crystal's structure and ground state.", "The gap in r²SCAN is typically 20 to 30% too narrow, by our tests."], "structure": {"origin_choice": 2, "cell": {"a": 4.225, "c": 7.329}, "sites": [["Sr", "2c", 0.25, 0.25, 0.1866], ["H", "2a", 0.75, 0.25, 0], ["Br", "2c", 0.25, 0.25, 0.6531]], "relaxed_in": "r²SCAN", "starting_structure": "a calculated one from the Materials Project"}, "values": {"electronic_permittivity": 3.62, "refractive_index": 1.9, "principal_refractive_indices": [1.901, 1.901, 1.903], "birefringence": 0.003, "reflectance_below_the_gap": 0.097, "electronic_polarisability_Å3_per_formula_unit": 7.28, "electronic_permittivity_tensor": [[3.61, 0, 0], [0, 3.61, 0], [0, 0, 3.62]], "born_charges_e": [{"site": "Sr", "mean": 2.31, "tensor": [[2.34, 0, 0], [0, 2.34, 0], [0, 0, 2.27]]}, {"site": "H", "mean": -1.0, "tensor": [[-1.01, 0, 0], [0, -1.01, 0], [0, 0, -0.98]]}, {"site": "Br", "mean": -1.31, "tensor": [[-1.32, 0, 0], [0, -1.32, 0], [0, 0, -1.28]]}]}, "ground_state": {"method": "r²SCAN", "program": "dft", "energy_above_hull_meV_per_atom": 0, "magnetic_order": "none"}, "run_times": {"this_property": ["HSE06 single point (6 atoms, 16 k-points): 5 s on 16 vCPUs (AMD EPYC).", "HSE06 DFPT permittivity and Born charges with their ground state (6 atoms, 16 k-points, 72-point k-mesh for the field's response in a reduced basis, 320-point k-mesh for the sum of the electric susceptibility, 3×3×3 k-mesh for the exact exchange in that response): 6.2 min on 16 vCPUs (AMD EPYC).", "Together these used 1.7 vCPU-hours."]}}